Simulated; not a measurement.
{"title": "H₂O breaking the Si–O back bond of (*O)₂Si(OH)₂, on α-quartz SiO₂(0001) with 9.7 geminal silanols per nm²", "sort": "cleavage of a back bond", "process": "chemical etching, by neutral molecules or atoms in a vacuum, with no ions, light or solvent", "equation": "(*O)₂Si(OH)₂ + H₂O(g) → (*O)Si(OH)₃ + *OH", "notation": "A star marks an atom that is bound to the rest of the solid, a dot a dangling bond, and (g) one molecule or atom in the gas.", "surface": "α-quartz SiO₂(0001) with 9.7 geminal silanols per nm².", "molecules": ["H₂O, water"], "series": [{"series": "A molecule breaks one of a surface atom's bonds (the proton's relay: none; the surface: α-quartz SiO₂(0001) with 9.7 geminal silanols per nm²; the site: 1; the bond: to *O (a back bond); the atom's end groups: (OH)₂; the atom's bonds to the solid: 2)", "what_changes": "the etchant", "here": "H₂O"}, {"series": "A molecule breaks one of a surface atom's bonds (the etchant: H₂O; the surface: α-quartz SiO₂(0001) with 9.7 geminal silanols per nm²; the site: 1; the bond: to *O (a back bond); the atom's end groups: (OH)₂; the atom's bonds to the solid: 2)", "what_changes": "the proton's relay", "here": "none"}, {"series": "A molecule breaks one of a surface atom's bonds (the etchant: H₂O; the proton's relay: none; the surface: α-quartz SiO₂(0001) with 9.7 geminal silanols per nm²; the site: 1; the bond: to *O (a back bond); the atom's bonds to the solid: 2)", "what_changes": "the atom's end groups", "here": "(OH)₂"}, {"series": "A molecule breaks one of a surface atom's bonds (the etchant: H₂O; the proton's relay: none; the atom's end groups: (OH)₂; the atom's bonds to the solid: 2; the kind of bond: one to the solid)", "what_changes": "the surface and its site", "here": "α-quartz SiO₂(0001) with 9.7 geminal silanols per nm²; site 1; (*O)₂Si(OH)₂; bond to *O (a back bond)"}, {"series": "A molecule breaks one of a surface atom's bonds (the etchant: H₂O; the proton's relay: none; the surface: α-quartz SiO₂(0001) with 9.7 geminal silanols per nm²; the site: 1; the atom's end groups at first: (OH)₂; the kind of bond: one to the solid; the earlier steps' gas: H₂O)", "what_changes": "the number of earlier steps on that atom", "here": "0, (*O)₂Si(OH)₂, bond to *O (a back bond)"}], "method": {"slab": "The slab was cut from the bulk crystal, with five planes of Si. Its lowest layers are held at the bulk's places, and their cut bonds are capped with OH. Its top was annealed with the learned potential PET-MAD-S 1.6, and r²SCAN+rVV10 then chose among several forms. For this record DFT relaxed all but the 56 held atoms of the slab's 147 (Si₃₅H₂₈O₈₄), in a periodic cell of 12.88 by 12.88 Å at 120° (1.44 nm²) that is 25 Å high.", "dft": "Plane-wave PAW DFT, with a cutoff of 540 eV (around which the plane waves fade out), the Γ point alone, Gaussian smearing of 0.01 eV and a dipole correction. Each gas is one molecule in a box, at the same cutoff. Structures were converged on r²SCAN+rVV10's own forces, to 0.03 eV/Å unless a doubt says otherwise, by our optimiser, in which a learned potential only chooses the next point. Each energy is then a single point with a search for lower electronic states, magnetic ones included. The values in HSE06-D3(BJ), rev-vdW-DF2, RPBE and ωB97M-V are such single points on r²SCAN+rVV10's structures, and not those methods' own minima or saddles. RPBE has no dispersion term, so can put a state that dispersion binds, as it does a large adsorbed molecule, far too high.", "search": "Paths were searched with the potential PET-MAD (PET-MAD-S 1.6, learned from r²SCAN without spin), with D3(BJ) added. From 2 choices of reacting atoms it relaxed 179 poses with the bonds half made, tried to climb from 28 of them to saddles, and drove the bonds from 16 other starts, and found 43 paths, repeats included. 9 of the lowest paths were then tried in DFT. The record gives one that runs downhill from the gas if there is one, and otherwise the lowest, preferring those without side reactions. Each saddle has a negative curvature in DFT, and was followed down on both sides. A lower path, or another reaction altogether, may exist. Any barrier between the gas and the path's start wasn't searched for in DFT. Beside those counts, a second search from 40 new starts, with another learned potential, offered DFT two further paths. The path that is given came from it. The lowest product was also sought by a second search, from new starts.", "clusters": "A value “on a cluster” is the slab's in ωB97M-V, plus the named method's less ωB97M-V's on H8O5Si2, which is cut from each structure around the reacting atoms, with H on its 4 cut bonds. A gas is its own cluster. Those runs are the DFT code's, all-electron and scalar-relativistic, with the functionals in x2c-TZVPPall with added diffuse functions, and with no counterpoise correction. CCSD(T) is on restricted Hartree–Fock orbitals, with a frozen core and frozen natural orbitals, in x2c-TZVPPall, and MP2 adds the step to x2c-QZVPPall with diffuse functions, without extrapolating. Whatever the cluster leaves out, such as most of a molecule's binding by dispersion, stays the hybrid's. As a test of the cut, the change from r²SCAN+rVV10 to ωB97M-V in the barrier differs by 0.06 eV between cluster and slab, or 3% of that value. The lowest product has a cluster of its own, around its reacting atoms and any other changed bonds, which is cut from the surface before the step too. No test of that cut is given.", "zero_point_terms": "They are harmonic, from the vibrations of 11 atoms at and around the reacting bonds, with all the others held.", "warnings": "The optimiser's points go through the program's interface for dynamics, which can warn of a trajectory's energy whenever the search jumps to an unrelated structure. A real change of electronic state at a given structure shows against its single point, and is then listed as a doubt."}, "known_errors": ["Where 17 saddles from the same search were set against experiments, mostly for small molecules on silicon and metals, r²SCAN+rVV10's energy from the gas was off by 0.38 eV on average (70% of their mean size), and too low in 16. Against seven measured activation energies of eliminations from silanes, halodisilanes and germanes in the gas, r²SCAN+rVV10 with zero-point terms was off by 0.18 eV on average (8%), and missed our mark on the changes between like reactions (0.28 eV off, or about 100% of their mean size). On those molecules ωB97M-V (7%) and CCSD(T) (5%) met our marks. The highest step of one atom's removal didn't predict the measured activation energies of eight whole etches of Si and SiO₂, and missed our mark. Three of those, all by halogens or their atoms, had a stage for which no path to a stable product was found, and the other five were off by 0.8 eV on average (about 80%).", "In a random 44 steps with a whole barrier, a harder search from another seed moved that by a mean 0.04 eV (3%), and lowered no highest saddle by over 0.05 eV, but in two it found only a barrier 0.3 or 0.5 eV (5 or 48%) higher. Of eight with a partial or stray path, it lowered one by 1.05 eV (75% of those barriers' mean). Of 11 with no barrier, it gave a saddle in one. ", "Energies are electronic ones, extrapolated to no smearing, with no zero-point, thermal or entropy terms and no spin–orbit coupling. They hold for this slab and coverage, and the slab's size wasn't varied for this case."], "reacting_bonds": {"mechanism_searched": "The reacting Si atom gains OH, and the O atom from which it parts gains H.", "site_and_mechanism": "directly", "bonds_to_form": ["Si85–O148", "O77–H149"], "bonds_to_break": ["O148–H149", "Si85–O77"]}, "outcome": "One saddle was found on the path.", "values": [{"quantity": "barrier", "definition": "The energy of the saddle less that of the path's start.", "eV": {"r²SCAN+rVV10": 1.89, "CCSD(T) on a cluster": 2.01, "HSE06-D3(BJ)": 2.02, "rev-vdW-DF2": 1.91, "RPBE": 2.07, "ωB97M-V": 1.91}, "agreement": "The slab's 4 methods with dispersion span 0.13 eV, or 7% of r²SCAN+rVV10's value.", "zero_point_term_to_add_eV": {"r²SCAN+rVV10": -0.07}}, {"quantity": "saddle's energy from the gas", "definition": "The energy of the saddle less that of the reactants apart. It's negative where the saddle lies below the gas's level.", "eV": {"r²SCAN+rVV10": 1.36, "CCSD(T) on a cluster": 1.57, "HSE06-D3(BJ)": 1.5, "rev-vdW-DF2": 1.41, "RPBE": 1.85, "ωB97M-V": 1.47}, "agreement": "The slab's 4 methods with dispersion agree on the sign, and span 0.14 eV, or 10% of r²SCAN+rVV10's value. RPBE, without dispersion, has the same sign as r²SCAN+rVV10.", "zero_point_term_to_add_eV": {"r²SCAN+rVV10": 0.02}}, {"quantity": "reverse barrier", "definition": "The energy of the saddle less that of the path's end.", "eV": {"r²SCAN+rVV10": 1.12, "CCSD(T) on a cluster": 1.25, "HSE06-D3(BJ)": 1.13, "rev-vdW-DF2": 1.06, "RPBE": 1.2, "ωB97M-V": 1.2}, "agreement": "The slab's 4 methods with dispersion span 0.14 eV, or 12% of r²SCAN+rVV10's value.", "zero_point_term_to_add_eV": {"r²SCAN+rVV10": -0.06}}, {"quantity": "adsorption energy", "definition": "The energy of the path's start less that of the reactants apart. It's negative where the gas binds, before it reacts. Only places near the reacting sites were searched.", "eV": {"r²SCAN+rVV10": -0.53, "CCSD(T) on a cluster": -0.44, "HSE06-D3(BJ)": -0.52, "rev-vdW-DF2": -0.5, "RPBE": -0.22, "ωB97M-V": -0.44}, "agreement": "The slab's 4 methods with dispersion agree on the sign, and span 0.09 eV, or 17% of r²SCAN+rVV10's value. RPBE, without dispersion, has the same sign as r²SCAN+rVV10.", "zero_point_term_to_add_eV": {"r²SCAN+rVV10": 0.1}}, {"quantity": "reaction energy", "definition": "The energy of the path's end less that of the reactants apart. It's negative where the step releases energy. The product is the minimum in which this path ends, and may not be the lowest.", "eV": {"r²SCAN+rVV10": 0.23, "CCSD(T) on a cluster": 0.32, "HSE06-D3(BJ)": 0.37, "rev-vdW-DF2": 0.36, "RPBE": 0.65, "ωB97M-V": 0.27}, "agreement": "The slab's 4 methods with dispersion agree on the sign, and span 0.14 eV, or 61% of r²SCAN+rVV10's value. RPBE, without dispersion, has the same sign as r²SCAN+rVV10.", "zero_point_term_to_add_eV": {"r²SCAN+rVV10": 0.08}}, {"quantity": "reaction energy to the lowest product found", "definition": "The same equation's energy, to the lowest product of a separate search over sites and conformers, which a learned potential proposed and DFT relaxed. No path to that product was calculated. This case's series take this value. Its route or site: directly. In it O77 is bonded to H149 and Si70; Si85 is bonded to O140, O120, O148 and O78; O148 is bonded to H150 and Si85; H149 is bonded to O77.", "eV": {"r²SCAN+rVV10": 0.05, "CCSD(T) on a cluster": 0.14, "HSE06-D3(BJ)": 0.19, "rev-vdW-DF2": 0.16, "RPBE": 0.5, "ωB97M-V": 0.1}, "agreement": "The slab's 4 methods with dispersion agree on the sign, and span 0.14 eV. RPBE, without dispersion, has the same sign as r²SCAN+rVV10."}], "rate_constants": {"about": "log₁₀ of rates in s⁻¹ over one saddle at one site, by harmonic transition-state theory. Each takes its method's energies, and r²SCAN+rVV10's quantum vibrations of the atoms that the zero-point terms cover, with those under 50 cm⁻¹ raised to that. The spread is that of the methods with dispersion. It isn't the whole error, since tunnelling, other paths, anharmonic motion and the other atoms' entropy are left out. None is given where a barrier is too low for the theory, or from a molecule that the method binds by under 3kT. They haven't been checked against measurements, and aren't rates of growth or etching.", "tables": [{"of": "From the gas over the saddle. It's for a free site and an ideal gas at 1 Torr, and holds while adsorbed molecules mostly desorb again. None is given where they would mostly fill the site.", "rates": [{"celsius": 25, "log10_per_second": {"r²SCAN+rVV10": -20.9, "CCSD(T) on a cluster": -24.5, "HSE06-D3(BJ)": -23.4, "rev-vdW-DF2": -21.8, "RPBE": -29.3, "ωB97M-V": -22.8}, "spread_in_decades": 3.6}, {"celsius": 250, "log10_per_second": {"r²SCAN+rVV10": -11.1, "CCSD(T) on a cluster": -13.2, "HSE06-D3(BJ)": -12.5, "rev-vdW-DF2": -11.6, "RPBE": -15.9, "ωB97M-V": -12.2}, "spread_in_decades": 2.1}, {"celsius": 600, "log10_per_second": {"r²SCAN+rVV10": -5.8, "CCSD(T) on a cluster": -7.0, "HSE06-D3(BJ)": -6.6, "rev-vdW-DF2": -6.1, "RPBE": -8.6, "ωB97M-V": -6.4}, "spread_in_decades": 1.2}]}, {"of": "From the path's start over the saddle. The molecule can desorb instead, so this doesn't rank gases by how readily they react.", "rates": [{"celsius": 25, "log10_per_second": {"r²SCAN+rVV10": -18.6, "CCSD(T) on a cluster": -20.6, "HSE06-D3(BJ)": -20.8, "rev-vdW-DF2": -19.0, "RPBE": -21.7, "ωB97M-V": -18.9}, "spread_in_decades": 2.2}, {"celsius": 250, "log10_per_second": {"r²SCAN+rVV10": -5.4, "CCSD(T) on a cluster": -6.5, "HSE06-D3(BJ)": -6.7, "rev-vdW-DF2": -5.6, "RPBE": null, "ωB97M-V": -5.6}, "spread_in_decades": 1.3}, {"celsius": 600, "log10_per_second": {"r²SCAN+rVV10": 1.6, "CCSD(T) on a cluster": 0.9, "HSE06-D3(BJ)": 0.8, "rev-vdW-DF2": 1.5, "RPBE": null, "ωB97M-V": 1.5}, "spread_in_decades": 0.8}]}, {"of": "Backwards from the path's end over the saddle.", "rates": [{"celsius": 25, "log10_per_second": {"r²SCAN+rVV10": -5.5, "CCSD(T) on a cluster": -7.6, "HSE06-D3(BJ)": -5.6, "rev-vdW-DF2": -4.3, "RPBE": -6.8, "ωB97M-V": -6.7}, "spread_in_decades": 3.3}, {"celsius": 250, "log10_per_second": {"r²SCAN+rVV10": 2.2, "CCSD(T) on a cluster": 1.0, "HSE06-D3(BJ)": 2.2, "rev-vdW-DF2": 2.9, "RPBE": 1.5, "ωB97M-V": 1.5}, "spread_in_decades": 1.9}, {"celsius": 600, "log10_per_second": {"r²SCAN+rVV10": 6.3, "CCSD(T) on a cluster": 5.5, "HSE06-D3(BJ)": 6.2, "rev-vdW-DF2": 6.7, "RPBE": 5.8, "ωB97M-V": 5.9}, "spread_in_decades": 1.2}]}]}, "states": {"about": "All of these are r²SCAN+rVV10's, unless a key names another method. An atom's number is its place in the cell, and a bonded neighbour is any atom within about 1.3 times the sum of the covalent radii, which at a saddle can be a mere contact. Energies count from the surface before the step, with any arriving gas far away. An imaginary wavenumber is from DFT's curvature along a direction that the optimiser's model gave, so its size is a lower limit. Stiff vibrations are the harmonic ones above 1300 cm⁻¹, of the atoms around the reacting bonds alone. A slab's gap and edges are those of the whole thin slab at its k-points, surface states and underside included, so they aren't the material's own. Where a molecule has no bound empty level, its LUMO is a state of its box. The dipole is the whole cell's, and is positive where its positive end is on top.", "in_order": [{"state": "the surface before the step", "is": "a minimum", "lengths_Å": {"Si85–O77": 1.62}, "stiff_vibrations_per_cm": [3460, 3601], "bonded_neighbours_Å": {"O77": "Si70 1.61, Si85 1.62", "Si85": "O140 1.62, O78 1.62, O77 1.62, O120 1.64"}, "bader_charges_e": {"O77": -1.69, "Si85": 3.35}, "gap_eV": {"r²SCAN+rVV10": 6.47, "HSE06-D3(BJ)": 7.65}, "band_edges_from_the_vacuum_eV": {"r²SCAN+rVV10": {"highest_filled": -8.38, "lowest_empty": -1.91}, "HSE06-D3(BJ)": {"highest_filled": -9.3, "lowest_empty": -1.64}}, "dipole_e_Å": -0.06, "angles_deg": {"Si85–O77–Si70": 141}}, {"state": "the arriving gas", "is": "a molecule of H₂O", "lengths_Å": {"O148–H149": 0.96}, "stiff_vibrations_per_cm": [1642, 3811, 3913], "bonded_neighbours_Å": {"O148": "H149 0.96, H150 0.96", "H149": "O148 0.96"}, "bader_charges_e": {"O148": -1.13, "H149": 0.57}, "homo_lumo_gap_eV": {"r²SCAN+rVV10": 7.22, "HSE06-D3(BJ)": 7.97}}, {"state": "the path's start", "is": "a minimum", "energy_eV": -0.53, "lengths_Å": {"Si85–O148": 3.62, "O77–H149": 4.01, "O148–H149": 0.98, "Si85–O77": 1.63}, "stiff_vibrations_per_cm": [1637, 3081, 3446, 3473, 3868], "bonded_neighbours_Å": {"O77": "Si70 1.61, Si85 1.63", "Si85": "O78 1.62, O140 1.62, O120 1.62, O77 1.63", "O148": "H150 0.96, H149 0.98", "H149": "O148 0.98"}, "bader_charges_e": {"O77": -1.69, "Si85": 3.35, "O148": -1.2, "H149": 0.64, "sum over the atoms from the gas": 0.02}, "gap_eV": {"r²SCAN+rVV10": 6.43, "HSE06-D3(BJ)": 7.61}, "dipole_e_Å": 0.21}, {"state": "the saddle", "is": "a saddle", "energy_eV": 1.36, "lengths_Å": {"Si85–O148": 1.74, "O77–H149": 1.42, "O148–H149": 1.07, "Si85–O77": 2.17}, "angles_deg": {"H149–O148–Si85": 93, "O77–Si85–O148": 70, "O148–H149–O77": 130, "Si85–O77–H149": 67}, "imaginary_wavenumber_per_cm": 481, "stiff_vibrations_per_cm": [1435, 2318, 3115, 3586, 3849], "bonded_neighbours_Å": {"O77": "Si70 1.59, Si85 2.17", "Si85": "O140 1.61, O78 1.61, O120 1.68, O148 1.74, O77 2.17", "O148": "H150 1.00, H149 1.07, Si85 1.74", "H149": "O148 1.07"}, "bader_charges_e": {"O77": -1.59, "Si85": 3.33, "O148": -1.41, "H149": 0.66, "sum over the atoms from the gas": -0.08}, "gap_eV": {"r²SCAN+rVV10": 5.89, "HSE06-D3(BJ)": 6.95}, "dipole_e_Å": 0.41}, {"state": "the path's end", "is": "a minimum", "energy_eV": 0.23, "lengths_Å": {"Si85–O148": 1.63, "O77–H149": 0.98, "O148–H149": 1.79, "Si85–O77": 3.1}, "stiff_vibrations_per_cm": [3503, 3514, 3623, 3854], "bonded_neighbours_Å": {"O77": "H149 0.98, Si70 1.61", "Si85": "O78 1.61, O140 1.62, O148 1.63, O120 1.65", "O148": "H150 0.97, Si85 1.63", "H149": "O77 0.98"}, "bader_charges_e": {"O77": -1.49, "Si85": 3.34, "O148": -1.46, "H149": 0.64, "sum over the atoms from the gas": -0.18}, "gap_eV": {"r²SCAN+rVV10": 6.27, "HSE06-D3(BJ)": 7.39}, "dipole_e_Å": 0.41}]}, "structures": {"about": "Positions in Å of the reacting groups and the atoms that hold them, with the vacuum along +z. The minima and saddles are r²SCAN+rVV10's. The slab is periodic in its plane, so two bonded atoms may be printed a cell apart.", "the path's start": "Si70 -5.93 9.03 12.54; O77 -4.89 10.12 13.10; O78 -2.61 11.28 13.71; Si85 -3.86 10.45 14.32; O120 -4.55 11.44 15.40; O140 -3.15 9.16 14.99; O148 -6.30 10.36 16.99; H149 -7.08 10.52 16.43; H150 -6.50 10.70 17.86", "the saddle": "Si70 -5.91 9.05 12.60; O77 -4.97 10.15 13.26; O78 -2.59 11.07 13.56; Si85 -3.53 10.63 14.80; O120 -2.67 11.50 15.96; O140 -3.32 9.14 15.35; O148 -5.04 11.42 15.13; H149 -5.49 11.03 14.25; H150 -4.96 12.41 15.17", "the path's end": "Si70 -5.99 9.03 12.49; O77 -5.03 10.24 12.95; O78 -2.51 11.29 13.84; Si85 -3.09 10.87 15.29; O120 -2.20 11.77 16.35; O140 -2.76 9.33 15.64; O148 -4.67 11.18 15.44; H149 -5.22 10.62 13.83; H150 -4.88 12.13 15.41"}, "run_times": ["search for the lowest product with the learned potential PET-MAD and D3(BJ) (150 atoms): 1,329 s on 16 vCPUs (AMD EPYC).", "search for the step's paths with the learned potential PET-MAD and D3(BJ) (150 atoms): 3,883 s on 16 vCPUs (AMD EPYC).", "starts for a second search with the learned potential PET-MAD and D3(BJ) (150 atoms): 757 s on 8 vCPUs (AMD EPYC).", "searches for saddles and their ends with a learned potential, and not DFT (150 atoms): 59 s on one shared H100.", "single points on a second search's paths with the learned potential PET-MAD and D3(BJ) (150 atoms): 234 s on 4 vCPUs (AMD EPYC).", "r²SCAN+rVV10 relaxation, with the learned potential PET-MAD choosing the steps, 9 runs (147 to 150 atoms): 36 to 126 s each on 16 vCPUs (AMD EPYC, Intel Xeon).", "r²SCAN+rVV10 single point, with a search for lower electronic states, 12 runs (147 to 150 atoms): 54 to 143 s each on 16 vCPUs (AMD EPYC, Intel Xeon, Intel Xeon Platinum 8375C).", "r²SCAN+rVV10 relaxation of a molecule in the DFT code, with the learned potential PET-MAD choosing the steps (3 atoms): 9 s on 8 vCPUs (AMD EPYC).", "r²SCAN+rVV10 single point of a molecule in the DFT code, with a search for lower electronic states (3 atoms): 13 s on 8 vCPUs (AMD EPYC).", "r²SCAN+rVV10 search for saddles and their ends in the DFT code, with the learned potential PET-MAD choosing the steps (150 atoms): 1,595 s on 16 vCPUs (AMD EPYC).", "first guesses at the step's saddles with the learned potential PET-MAD and D3(BJ) (150 atoms): 541 s on 16 vCPUs (AMD EPYC).", "relaxations with a learned potential, and not DFT (150 atoms): 89 s on one shared H100.", "checks of the proposed structures with the learned potential PET-MAD and D3(BJ) (150 atoms): 17 s on 8 vCPUs (Intel Xeon).", "rev-vdW-DF2 single point, with a search for lower electronic states, 2 runs (147 to 150 atoms): 30 to 42 s each on 16 vCPUs (AMD EPYC, Intel Xeon).", "RPBE single point, with a search for lower electronic states, 2 runs (147 to 150 atoms): 23 to 36 s each on 16 vCPUs (AMD EPYC).", "HSE06-D3(BJ) single point, with a search for lower electronic states, 2 runs (147 to 150 atoms): 12 to 23 s each on one H200.", "ωB97M-V single point, with a search for lower electronic states, 2 runs (147 to 150 atoms): 27 s each on one H200.", "rev-vdW-DF2 single point of a molecule in the DFT code, with a search for lower electronic states (3 atoms): 9 s on 8 vCPUs (AMD EPYC).", "RPBE single point of a molecule in the DFT code, with a search for lower electronic states (3 atoms): 6 s on 8 vCPUs (AMD EPYC).", "HSE06-D3(BJ) single point of a molecule in the DFT code, with a search for lower electronic states (3 atoms): 11 s on 8 vCPUs (AMD EPYC).", "ωB97M-V single point of a molecule in the DFT code, with a search for lower electronic states (3 atoms): 30 s on 8 vCPUs (AMD EPYC).", "rev-vdW-DF2 single points on 3 structures in the DFT code, with a search for lower electronic states (150 atoms): 113 s on 16 vCPUs (Intel Xeon).", "RPBE single points on 3 structures in the DFT code, with a search for lower electronic states (150 atoms): 93 s on 16 vCPUs (Intel Xeon).", "HSE06-D3(BJ) single points on 3 structures in the DFT code, with a search for lower electronic states (150 atoms): 40 s on one H200.", "ωB97M-V single points on 3 structures in the DFT code, with a search for lower electronic states (150 atoms): 70 s on one H200.", "r²SCAN+rVV10 force constants by finite differences in the DFT code, 4 runs (147 to 150 atoms): 536 to 675 s each on 16 vCPUs (AMD EPYC, Intel Xeon).", "r²SCAN+rVV10 force constants by finite differences in the DFT code (3 atoms): 32 s on 8 vCPUs (AMD EPYC).", "single points of a molecule or a capped cluster in HSE06-D3(BJ), ωB97M-V, r²SCAN+rVV10, in a triple-zeta basis, in the DFT code, 6 runs (3 to 15 atoms): 2 to 37 s each on 8 vCPUs (AMD EPYC, AMD EPYC 9755, Intel Xeon).", "CCSD(T) of a molecule or a capped cluster in a triple-zeta basis, with MP2 in a quadruple-zeta one, in the DFT code, 5 runs (12 to 15 atoms): 18 to 90 s each on 16 vCPUs (AMD EPYC, AMD EPYC 9755, Intel Xeon).", "CCSD(T) of a molecule or a capped cluster in a triple-zeta basis, with MP2 in a quadruple-zeta one, in the DFT code (3 atoms): 3 s on 8 vCPUs (AMD EPYC)."]}